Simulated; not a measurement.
{"property": "adsorption energy beyond DFT", "adsorbate": "SiMe3(OMe)", "adsorbate_name": "methoxytrimethylsilane", "adsorbate_formula": "C4H12OSi", "surface": "TiN(111), with a full layer of O in the places of the next N, and H on one O in three", "series": ["Adsorption of trimethylsilyl compounds, Me3SiX, on TiN(111), with a full layer of O in the places of the next N, and H on one O in three, changing the group X", "Adsorption of SiMe3(OMe) on the metals, nitrides and oxides that meet in selective deposition, changing the surface", "Adsorption of SiMe3(OMe) on TiN(111), changing how the surface is ended"], "definition": "The energy of the slab with one adsorbate, less those of the relaxed clean slab and the free adsorbate, so that a negative one means binding. It has no zero-point, thermal or spin–orbit term.", "slab": "The slab was cut from the bulk crystal, with 7 atomic layers, of which 4 are Ti. The lowest 3 are held at the bulk's places. A held layer of O covers its back. Its cell has 48 Ti, 36 N, 24 O and 4 H, and one adsorbate on one side, which is 1.08 per nm².", "structures": "A value beyond DFT is from single points on r²SCAN+rVV10's lattice and structures, and not at its own minimum. The structure with the adsorbate is the lowest found in which it stays whole, from poses that learned potentials proposed. No atom of it is within bonding distance of the surface. It accepts 1 hydrogen bond.", "methods": {"RPA": "Exact exchange and the RPA's correlation on PBEsol's orbitals, with PAW, cutoffs of 570 eV for the orbitals and 200 eV for the response, and the DFT code's own corrections for that cutoff and for the mesh. It takes the whole slab, without spin, in a cell 28 Å high, with a shifted 2×2 mesh, and the free adsorbate in a box. The slab has Fermi–Dirac smearing of 0.1 eV.", "the functionals": "Plane-wave PAW DFT, with a dipole correction and Gaussian smearing of 0.2 eV, extrapolated to none. r²SCAN+rVV10 relaxed the slabs at a cutoff of 570 eV with a shifted 2×2 mesh, and their energies are single points with a shifted 3×3 mesh. rev-vdW-DF2 and vdW-DF2 each relaxed the lowest structure and its references again, with no search of its own (so a looser form may be lower in it) and with the slab scaled to its own lattice, at 510 eV (570 for vdW-DF2). The free adsorbate is in a box, at Γ with 0.01 eV of smearing, relaxed from a conformer that the learned potential OrbMol chose. The DFT code's cutoffs are the middle of a smooth edge, and its single points have its search for lower electronic states. The slab's runs have no spin."}, "known_errors": {"beyond DFT": "This sort of face and adsorbate is unchecked against measurements. In tests of convergence alone, a finer mesh or a higher response cutoff moved the RPA by 0.01 eV (1%) on average.", "the functionals": "This sort of face wasn't checked against measurements. On others r²SCAN+rVV10 mostly bound small adsorbates too strongly, with mean errors of 23% for atoms, radicals and CO on bare metals, 31% for other molecules there and 41% on bare conducting compounds. Against the RPA on its own structures, on Cu, Ru, Mo and TiN, r²SCAN+rVV10 bound molecules more strongly by 0.42 eV on average (44%, in 38 cases), and atoms and radicals by 0.45 eV (12%, in 17). rev-vdW-DF2 did so by 21% and 13%. In 70 random cases, two searches that were at least as thorough as this one differed by over 0.05 eV in five (by up to 1.2 eV, or about 50%), and in a sixth only one of them found a minimum with the molecule whole. So a lower structure is missed in a few per cent or more. In 25 cases, 1.3 to 2 times the area moved the energy by 0.02 eV on average (1%), and 0.19 at most. On ten metallic faces two more held layers moved CO's and O's energies by 0.06 eV on average (2%), and by 0.13 at most."}, "notes": ["The full, ordered layer is an idealised ending."], "adsorption_energy_eV": {"RPA": -0.76, "r²SCAN+rVV10": -0.9, "rev-vdW-DF2": -0.83, "vdW-DF2": -0.8}, "agreement": "All the methods agree on the sign.", "structure": {"about": "In Å, from the slab's nearest atom, with z along the outward normal.", "cell_ang": [[10.347, 0.0, 0.0], [-5.174, 8.961, 0.0], [0.0, 0.0, 31.0]], "adsorbate": ["Si -0.09 -1.69 2.44", "C 1.67 -2.15 2.06", "H 1.89 -3.15 2.45", "H 2.38 -1.45 2.52", "H 1.84 -2.14 0.98", "C -0.32 -1.31 4.25", "H -1.37 -1.13 4.51", "H 0.02 -2.16 4.86", "H 0.26 -0.44 4.56", "C -1.27 -3.02 1.90", "H -1.40 -3.78 2.68", "H -0.87 -3.50 1.01", "H -2.26 -2.61 1.67", "C -1.57 0.47 1.78", "O -0.37 -0.28 1.58", "H -2.44 -0.10 1.45", "H -1.51 1.38 1.18", "H -1.68 0.74 2.84"], "nearest_atoms_of_the_slab": ["H 0.00 0.00 0.00", "H -2.55 -4.32 -0.01", "O 2.62 -1.35 -1.09", "O 0.04 -2.83 -1.08", "O -2.55 1.65 -1.08", "H 2.63 -4.32 -0.01", "O 0.04 0.14 -0.99", "O -2.55 -4.33 -0.97", "O -2.55 -1.34 -1.07", "O 2.62 -4.33 -0.97", "H -5.17 0.15 -0.01", "O 0.04 -5.82 -1.08", "O 0.03 3.14 -1.08", "Ti -1.65 -2.76 -2.10", "Ti 0.94 -1.40 -2.11", "Ti -1.75 0.15 -2.10", "Ti 3.53 -2.76 -2.10", "O -5.14 0.15 -0.97", "Ti 0.82 -4.32 -2.11", "Ti -1.65 3.07 -2.11"]}, "run_times": ["the RPA on PBEsol's orbitals, in the DFT code, 2 runs (112 to 130 atoms): 222 to 229 s each on one H200.", "the RPA on PBEsol's orbitals, for the free adsorbate, in the DFT code (18 atoms): 50 s on one H100."]}